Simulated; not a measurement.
{"formula": "V2CSe", "space_group": "P6_3/mmc", "property": "Bader charges", "method": {"name": "r²SCAN, with Bader's analysis of the density", "program": "our DFT code", "known_error": "In our tests on over 100 crystals, our DFT code's and VASP's mean charges of an element differed by 0.01 e in the median, and by about 0.3 e at most, in perchlorates, where our DFT code's match a calculation with all the electrons."}, "notes": ["A Bader charge is not an oxidation state: in a salt it's usually smaller, and in an alloy it also counts how the atoms share the space.", "Our own script averages the atoms' charges, and gives any maximum of the density on a bond between two like atoms of a non-metal or metalloid to those atoms.", "Electrons between the atoms, as in an electride, count as an atom's unless the density has a maximum there."], "caution": "The crystal's structure or ground state is in some doubt; see the notes after the results.", "structure": {"cell": {"a": 3.191, "c": 11.131}, "sites": [["V", "4f", "1/3", "2/3", 0.586], ["C", "2a", 0, 0, 0], ["Se", "2c", "1/3", "2/3", 0.25]], "relaxed_in": "r²SCAN", "starting_structure": "a calculated one from the Alexandria database"}, "values": {"mean_charges_e": {"V": 1.38, "C": -1.78, "Se": -0.98}, "mean_basin_volumes_Å3": {"V": 8.8, "C": 11.6, "Se": 20.0}}, "ground_state": {"method": "r²SCAN", "program": "our DFT code", "energy_above_hull_meV_per_atom": 186, "magnetic_order": "antiferromagnetic", "kind_of_order_is_decided_in_this_method": false}, "notes_on_the_results": {"notes": ["The remaining notes are on the crystal's structure and ground state.", "The magnetic order is undecided, since the lowest states are too close to rank with confidence. DFT often gives a metal weak moments that the real one lacks, so this one's may not be real."]}, "run_times": {"this_property": ["Our DFT code, r²SCAN single point with Bader charges (8 atoms, 1,280 k-points, spin-polarised): 1.7 min on 4 vCPUs (AMD EPYC)."]}}